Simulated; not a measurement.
{"step": "Si–H + H on an anion → bare Si + H₂, in a cell of charge +1", "site": "a dangling bond on Si, backed by three N", "place": "1.0 Å into the amorphous Si₃N₄ from interface 2, the N face, (000-1), of Al₀.₂₅Ga₀.₇₅N under Si₃N₄", "stack": "Si₃N₄ on the polar faces of Al₀.₂₅Ga₀.₇₅N", "series": ["the step X–H + H on an anion → bare X + H₂, in a cell of charge +1 (X is the site's own atom), at the dangling bonds in a stack of Si₃N₄ on the polar faces of Al₀.₂₅Ga₀.₇₅N", "X–H + H on an anion → bare X + H₂, in a cell of charge +1 (X is the site's own atom), at the dangling bond that H168 leaves in a stack of Si₃N₄ on the polar faces of Al₀.₂₅Ga₀.₇₅N, and in stacks of the same bonding, by the channel's share of Al"], "model": "The clean cell has 292 atoms and is 11.5 × 11.5 Å in the plane. It repeats 12 Å of Al₀.₂₅Ga₀.₇₅N and 11 Å of amorphous Si₃N₄, with no vacuum. In the plane the Al₀.₂₅Ga₀.₇₅N has r²SCAN's lattice constant of GaN (a = 3.184 Å). About a quarter of each plane's cations are Al, at random, but its band edges are an ordered alloy's. The film is one small network of about 3.0 g/cm³, which stands in for the glass. 10% of its atoms are H, which its band edges and permittivity leave out. Interface 1 has ten Ga–N and three Al–N bonds to the film. Interface 2 has seven N–Si bonds to the film, with three threefold N atoms left unbonded to it. Both faces' bonding was chosen by counting electrons, to fill every bond and to offset the crystal's polarisation. In r²SCAN the highest filled level, which lies mostly on N in the film, is 0.5 eV over the channel's valence edge. The cell has one twofold N atom, five fourfold N atoms and one fivefold Si atom. The cell has the bonds of a model of Si₃N₄ on the polar faces of GaN. That is one of 48 networks that were annealed by switching bonds under a model of springs, with 21 H atoms on chosen sorts of site. The learned potential PET-MAD relaxed the lowest, and r²SCAN chose among eight for a low energy, a clean gap, a small field in the channel and a usual density. The cell was aged until 47 anneals and pushes with PET-MAD proposed nothing that r²SCAN put 0.01 eV lower. r²SCAN then relaxed its atoms and its period. A real interface has many local structures, and this is only one.", "method": "Plane-wave PAW DFT in our DFT code, with waves that fade out about a cutoff of 510 eV and end at 561, the one k-point (¼, ¼, ¼) and 0.01 eV of Gaussian smearing. A model of springs sketched routes for this step, with its possible partners and the sides from which they meet. A learned potential followed those, and proposed 4 routes. The meta-GGA r²SCAN took a single point at each one's top, and relaxed the ends of the lowest 1, with all atoms free in a fixed lattice. It ran a climbing-image nudged elastic band of five inner images on 1 of them. The screened hybrid HSE06 then relaxed that route's ends and band again. The values in the double range-separated hybrid HISS are single points on HSE06's structures. A charge's periodic images are removed by this study's own solution of Komsa and Pasquarello's model for layered dielectrics. A band edge is the bulk's in the same functional, lined up by the potential in its layer. Every functional's start, top and end were solved with a search for lower electronic states. This is one step at one site of one model, and another mechanism can be lower. The energies have no vibrations, tunnelling or temperature.", "known_errors": "Against 10 measured activation energies of H₂'s reaction with dangling bonds and of the H's loss, with zero-point terms, HSE06 was 0.35 eV off on average (16% of their size). That missed our marks, but beat predicting no change between like cases. The others' mean misses were: HISS 0.36 eV (17%), r²SCAN 0.39 eV (18%). At the Si and Ge of a channel, its barriers counted from H₂ in the gas were on average 0.33 eV too low (21%), and its energies to free an H atom 0.48 eV too high (18%). Some of the measured barriers count from H₂ dissolved in the oxide, which could move that first error by 0.1 eV (6%) either way. Those are all in Si, SiGe, SiC or SiO₂, and no other material's, passivant's or step's energy was checked. This stack's HSE06 barrier for holes from Al₀.₂₅Ga₀.₇₅N into amorphous Si₃N₄, at its (0001) face, is 0.83 eV (19% of the latter layer's calculated gap) under one laboratory's measurement. This stack's HSE06 barrier for electrons from Al₀.₂₅Ga₀.₇₅N into amorphous Si₃N₄, at its (0001) face, is 0.70 eV (94%) over one laboratory's measurement. At the nitride's K centre (a dangling bond on Si with three N behind it), HSE06 had the neutral's spin on that Si, as measured, at 6 of 6 sites, and the measured negative U at 2 of 6 sites (with no value at 1). The mean of its two levels was 1.22 eV too low (27% of the gap). This is no independent check. In 162 cases drawn at random, a wider search from another seed found a top over 0.1 eV lower in r²SCAN for 11, by up to 1.05 eV (65% of its barrier). In 124 cases, VASP's r²SCAN barrier on the same structures differed by 0.01 eV on average (0.9%). A site alone was relaxed once from the clean stack's structure, with no search for lower forms. ", "notes": ["In HSE06 the step between the relaxed ends differs from its name, as N179–Si189 also breaks.", "In HSE06 and r²SCAN the end lies under 0.03 eV below the top, and so is hardly a minimum.", "The two paths differ in whether N179–Si189 changes, so some of the functionals' spread may come from that."], "conventions": "The reaction energy is the end's less the start's. Each is this route's own local minimum, with the reactants or the products side by side, and their lowest form can lie well under it. Atoms keep their numbers in the clean stack, but for added ones and the site's own H, which follow those, and z runs across the layers. Each near atom is given in one periodic image, so a bond may cross the cell's edge. An IAO charge is an atom's charge in our DFT code's intrinsic atomic orbitals. This thin cell's gap is wider than the bulk's, so it can hold a carrier on atoms that it would leave in a thick layer.", "bonds_in_HSE06": {"broken": ["Si167–H293", "N179–Si189", "N273–H294"], "formed": ["Si189–N273", "H293–H294"]}, "barrier_eV": {"HSE06": 1.87, "HISS": 1.98, "r²SCAN": 1.84}, "reverse_barrier_eV": {"HSE06": 0.02, "HISS": 0.04, "r²SCAN": 0.02}, "reaction_energy_eV": {"HSE06": 1.85, "HISS": 1.95, "r²SCAN": 1.82}, "eV over the neutral dangling bond alone, H₂ in the gas and a hole at the valence edge of Al₀.₂₅Ga₀.₇₅N": {"start": {"HSE06": -4.55, "HISS": -5.11, "r²SCAN": -3.92}, "top": {"HSE06": -2.69, "HISS": -3.13, "r²SCAN": -2.08}, "end": {"HSE06": -2.7, "HISS": -3.17, "r²SCAN": -2.1}}, "agreement_of_the_functionals": {"spread_of_the_barrier": "0.14 eV, or 7% of HSE06's barrier", "all_give_the_reaction_energy_one_sign": true}, "paths": {"HSE06": {"distance_along_it_angstrom": [0.0, 0.59, 1.16, 1.68, 2.2, 2.79, 3.22], "uncorrected_energy_eV": [0.0, 0.06, 0.23, 0.54, 1.04, 1.87, 1.85], "lengths_angstrom": {"Si167–H293": [1.48, 1.48, 1.48, 1.49, 1.53, 1.8, 2.0], "N179–Si189": [2.21, 2.53, 2.81, 3.07, 3.31, 3.37, 3.39], "Si189–N273": [3.27, 3.12, 2.91, 2.51, 2.1, 1.95, 1.91], "N273–H294": [1.03, 1.02, 1.02, 1.03, 1.13, 1.81, 2.16], "H293–H294": [1.95, 1.93, 1.72, 1.56, 1.27, 0.82, 0.77]}}, "r²SCAN": {"distance_along_it_angstrom": [0.0, 0.62, 1.37, 2.01, 2.71, 3.15, 3.52], "uncorrected_energy_eV": [0.0, 0.07, 0.39, 0.89, 1.84, 1.82, 1.82], "lengths_angstrom": {"Si167–H293": [1.48, 1.48, 1.49, 1.5, 1.81, 2.03, 2.18], "Si189–N273": [3.25, 3.11, 2.73, 2.17, 1.96, 1.92, 1.9], "N273–H294": [1.03, 1.03, 1.03, 1.08, 1.84, 2.2, 2.45], "H293–H294": [1.97, 1.91, 1.64, 1.35, 0.81, 0.77, 0.75]}}}, "hydrogen's_vibrations_in_r²SCAN": {"moving_atoms_with_all_others_held": ["H293", "H294"], "harmonic_modes_per_cm": {"start": [667, 788, 980, 1259, 2182, 3122], "top": [134, 516, 758, 933, 1216, 3289], "end": ["51i", 276, 364, 584, 637, 4200]}, "note": "The top's unstable mode needs atoms that are held here, so it isn't among these, and the top's zero-point term keeps a mode too many.", "zero_point_energy_to_add_eV": {"barrier": {"H": -0.133, "D": -0.094}, "reverse_barrier": {"H": 0.049, "D": 0.034}, "reaction_energy": {"H": -0.182, "D": -0.129}}}, "rates": {"about": "Estimates as (kT/h) exp(−barrier/kT), with any zero-point term above, and with no entropy or tunnelling. They are for atoms that already lie as at that end, so the supply of a reactant isn't in them. A barrier under 0.15 eV has none, nor has a path with no top between its ends, or an end that is held or that lies over a dip. The isotope ratio is from the harmonic partition functions of the modes above. An error of 0.1 eV is a factor of 18 at 125 °C, and of 6 at 400 °C.", "forward at 125 °C": {"log10_per_second": {"HSE06": -9.1, "HISS": -10.5, "r²SCAN": -8.7}, "spread_in_decades": 1.8, "rate_over_that_with_D_for_every_moving_H": 2.2}, "forward at 400 °C": {"log10_per_second": {"HSE06": 0.1, "HISS": -0.7, "r²SCAN": 0.4}, "spread_in_decades": 1.1, "rate_over_that_with_D_for_every_moving_H": 1.4}}, "electrons_in_HSE06": {"gap of Al₀.₂₅Ga₀.₇₅N, eV": 3.72, "start": {"iao_charges": {"H293": -0.17, "H294": 0.29, "Si167": 1.26, "N273": -1.02}}, "top": {"iao_charges": {"H293": -0.02, "H294": 0.14, "Si167": 1.46, "N273": -1.05}}, "end": {"iao_charges": {"H293": 0.0, "H294": 0.1, "Si167": 1.49, "N273": -1.07}}}, "ends_in_HSE06": {"start": [{"atom": "H293", "bonds_angstrom": {"Si167": 1.478}}, {"atom": "H294", "bonds_angstrom": {"N273": 1.026}}, {"atom": "Si167", "bonds_angstrom": {"H293": 1.478, "N259": 1.717, "N8": 1.747, "N248": 1.879}, "bond_angles_degrees": [100.0, 101.9, 107.8, 111.0, 114.0, 121.8]}, {"atom": "N273", "bonds_angstrom": {"H294": 1.026, "Si195": 1.737, "Si227": 1.745}, "bond_angles_degrees": [105.0, 110.8, 136.9]}], "end": [{"atom": "H293", "bonds_angstrom": {"H294": 0.769}}, {"atom": "H294", "bonds_angstrom": {"H293": 0.769}}, {"atom": "Si167", "bonds_angstrom": {"N259": 1.68, "N8": 1.693, "N248": 1.715}, "bond_angles_degrees": [116.5, 118.6, 123.5]}, {"atom": "N273", "bonds_angstrom": {"Si195": 1.727, "Si227": 1.843, "Si189": 1.909}, "bond_angles_degrees": [79.9, 122.4, 157.7]}]}, "near_atoms_in_HSE06_angstrom": {"start": {"H294": [0.46, -0.28, -1.26], "H293": [0.48, 0.1, 0.65], "N273": [-0.36, -0.74, -1.68], "Si167": [0.5, -1.3, 1.14], "Si227": [-1.46, 0.56, -2.06], "N248": [2.08, -1.91, 0.32], "N259": [-0.8, -2.26, 0.55], "N271": [-0.7, 2.12, -1.59], "N252": [1.9, 0.98, -1.52], "Si195": [-0.48, -2.39, -1.15], "Si189": [2.32, -2.58, -1.3], "H163": [-0.48, 2.05, 1.99], "N8": [0.38, -1.08, 2.87], "Si212": [0.93, 2.27, -2.11], "N288": [-3.09, 0.09, -1.58], "H174": [2.48, 1.47, 2.05], "N11": [-0.52, 1.98, 3.01], "Al23": [-0.99, 0.19, 3.54], "N235": [0.93, -3.44, -1.56], "Si165": [2.34, 0.05, -2.94], "N257": [2.91, -1.47, -2.45], "N239": [-1.6, 0.92, -3.77], "Ga26": [2.1, -0.49, 3.59], "H166": [1.21, 0.06, -3.89], "N283": [-2.05, -1.8, -3.62], "Ga20": [-0.07, -2.89, 3.55], "N179": [3.93, -3.63, -2.4]}, "top, those over 0.1 Å from the start": {"H294": [0.0, 0.0, 0.0], "H293": [0.02, 0.28, 0.77], "N273": [-0.12, -0.88, -1.57], "Si167": [0.36, -1.42, 1.23], "Si227": [-1.3, 0.47, -2.03], "N248": [1.85, -1.58, 0.37], "N259": [-0.98, -2.24, 0.62], "Si195": [-0.65, -2.46, -1.07], "Si189": [1.59, -1.81, -1.39], "N8": [0.29, -1.01, 2.87], "N288": [-2.98, 0.03, -1.54], "N235": [0.84, -3.34, -1.47], "Si165": [2.4, 0.16, -3.01], "N257": [2.83, -1.4, -2.47], "N239": [-1.48, 0.87, -3.73], "H166": [1.26, 0.21, -3.95], "Ga20": [-0.16, -2.89, 3.58], "N179": [4.11, -3.63, -2.68]}, "end, those over 0.1 Å from the start": {"H294": [0.09, 0.27, 0.19], "H293": [-0.02, 0.44, 0.93], "N273": [-0.11, -0.91, -1.61], "Si167": [0.38, -1.49, 1.25], "Si227": [-1.28, 0.46, -2.02], "N248": [1.85, -1.57, 0.37], "N259": [-0.98, -2.24, 0.61], "Si195": [-0.65, -2.46, -1.08], "Si189": [1.57, -1.79, -1.41], "H163": [-0.55, 2.13, 2.01], "N8": [0.29, -1.01, 2.87], "N288": [-2.97, 0.03, -1.54], "N235": [0.84, -3.34, -1.46], "Si165": [2.4, 0.16, -3.02], "N257": [2.82, -1.4, -2.47], "N239": [-1.48, 0.87, -3.73], "H166": [1.27, 0.22, -3.96], "Ga20": [-0.17, -2.89, 3.6], "N179": [4.11, -3.63, -2.68]}}, "run_times": ["r²SCAN relaxation in our DFT code (292 atoms): 58 s on 16 vCPUs (AMD EPYC).", "r²SCAN single point with a search for lower states in our DFT code, 5 runs (291 to 293 atoms): 118 to 267 s each on 16 vCPUs (AMD EPYC, Intel Xeon).", "sketches of the reaction's routes from a model of springs: 4 s on 2 vCPUs (AMD EPYC).", "searches for saddles and their ends with a learned potential, and not DFT (293 atoms): 42 s on one shared H100.", "r²SCAN single point in our DFT code, 4 runs (293 atoms): 37 to 84 s each on 16 vCPUs (AMD EPYC, Intel Xeon).", "r²SCAN relaxation of a reaction's end in our DFT code, 3 runs (291 to 293 atoms): 92 to 209 s each on 16 vCPUs (AMD EPYC, Intel Xeon).", "r²SCAN elastic band in our DFT code (293 atoms): 874 s on 16 vCPUs (AMD EPYC).", "HSE06 relaxation in our DFT code (292 atoms): 342 s on 16 vCPUs (AMD EPYC).", "HSE06 single point with a search for lower states in our DFT code, 5 runs (291 to 293 atoms): 33 to 39 s each on one H200.", "HSE06 relaxation of a reaction's end in our DFT code, 3 runs (291 to 293 atoms): 18 to 22 s each on one H200.", "HSE06 elastic band in our DFT code (293 atoms): 93 s on one H200.", "HISS single point with a search for lower states in our DFT code, 5 runs (291 to 293 atoms): 47 to 72 s each on one H200.", "r²SCAN displacements of hydrogen in our DFT code, 3 runs (293 atoms): 267 to 617 s each on 16 vCPUs (AMD EPYC, Intel Xeon)."]}